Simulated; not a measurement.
{"step": "Al(N(CH3)2)Cl2* → Al(N(CH3)2)Cl* + Cl*", "face": "γ-TiAl(110)", "about": "Part of a network of reactions for the thermal atomic layer deposition of TiAl on itself. The slab was cut from the crystal at rev-vdW-DF2's lattice (a = 2.808, c = 4.064 Å), and is 8.4 Å thick, with its lowest 57% of atoms held and Al outermost. Its indices are those of the usual four-atom cell, whose a is √2 times that one. In rev-vdW-DF2 it had the lowest surface energy, by only 1 to 3%, of 8 endings of 5 low-index faces that aren't polar, each in its smallest cell, at chemical potentials midway between those of the film's equilibria with its two neighbouring solids. In rev-vdW-DF2's tests of this slab with Cl, CO and an adatom, a finer k-mesh than the energies' moved an energy of adsorption by up to 0.02 eV (1.3%), a wider cell (where the site was the same) by 0.02 eV (1.4%), and more held layers by 0.09 eV (6.0%), where the percentages are of those energies' mean size. The film is taken to be this form of the crystal, though it may grow in another, or be amorphous. The clean slab has no moment in rev-vdW-DF2, but r²SCAN+rVV10 has a magnetic state that is 5 meV an atom lower, which isn't used.", "method": "Plane-wave PAW DFT in our DFT code. rev-vdW-DF2 made the structures and vibrations, from starts that learned potentials proposed, and r²SCAN+rVV10, optB88-vdW and RPBE are single points on those structures. optB88-vdW is close kin to rev-vdW-DF2, so their agreement shows little, and RPBE has no dispersion, so it binds large fragments too weakly. A star marks what is adsorbed. Each fragment is alone in its cell on a clean face, where a film that grows is crowded and rough. Energies are electronic, with no zero-point energy unless they say so. The slab is Al48Ti36, with its lowest 48 atoms held, in a cell of 1.37 nm² by 25 Å, with a dipole correction. Its k-mesh is 2×2 shifted for structures and 3×3 for energies, which are extrapolated from a Gaussian smearing of 0.2 eV. Each energy had a search for lower electronic states. rev-vdW-DF2's also tested for a magnet, and the other methods have spin only where it found one. Wavenumbers are with the slab held still, so by the reduced mass the stretch of a bond to one of its atoms is too low, by up to about half where that atom is much the lighter. Reactants and products are each at their lowest found, and apart, from runs that aren't among those timed here. Free molecules and solids were relaxed in rev-vdW-DF2 too, in cells and meshes of their own, and each method has one cutoff for them and the slab. Atoms count as bonded within 1.22 times the sum of their covalent radii plus 0.1 Å, and hollows of different stacking aren't told apart.", "search": "The learned potential PET-MAD began 18 scans and 40 guesses with the bonds half made, and refined the lowest, which it also tried at 24 other places. Another learned potential climbed from 32 copies of the lowest tops. DFT tried 4 of the lowest paths, and a lower one may exist. Moves between sites and conformers are taken to be faster than the step. One calculator jumped between all these structures, which is the likely cause of any warning on its trajectory's energy.", "known_errors": ["Against 15 barriers of small molecules on Ru, Rh, Ir and NiAl, derived from measurements (three are those of functionals that match molecular beams, one of them RPBE), the mean absolute error was 0.41 eV (46% of the mean size) in rev-vdW-DF2, 0.50 (55%) in r²SCAN+rVV10, 0.35 (39%) in optB88-vdW and 0.16 (18%) in RPBE. On average rev-vdW-DF2 put the 7 from the gas 0.56 eV (77%) too low, the 5 splittings on the surface 0.29 eV (31%) too low and the 3 recombinations 0.28 eV (22%) too high. In rev-vdW-DF2, 29 differences between them of over 0.2 eV (0.87 on average) were 58% off, and 86% had the right sign. So rev-vdW-DF2 missed our pass mark (0.2 eV and 25%, with differences under 50% off and 85% right in sign). RPBE met it. Trends between faces are barely tested. No measured case had a halogen, a precursor or a large ligand, or was on Mo or a silicide.", "In all 26 whole reactions that were checked against tabulated enthalpies (of metal halides, carbonyls and RuO₄), all four methods put the way from the gaseous precursor to the film too far uphill, by a mean 1.6 to 1.9 eV a molecule (47% to 57% of the mean size). Their spread doesn't show this error, and how it's shared among the steps is unknown.", "A random 162 steps were searched again on PET-MAD alone, about three times as hard and from another seed. In rev-vdW-DF2 its top was over 0.1 eV lower (about 14% of a typical barrier) in 24, and that much higher in 11. Only 10 of the lower ones were converged saddles that lead to the products, and those were at most 0.5 eV lower.", "As a test of the program alone, VASP made r²SCAN+rVV10 single points on the same structures for 1099 steps of smaller fragments without spin. Its barriers differed from our DFT code's by a mean 0.004 eV (0.6% of their mean size), and by at most 0.03."], "outcome": "The top is a saddle that was converged on DFT's forces, with a negative curvature along its mode. DFT relaxations from its two sides gave the structures before and after it. Those could stop at 0.05 eV/Å, so either may be a shelf and no true minimum.", "top_above_the_reactants_eV": {"rev-vdW-DF2": 0.26, "r²SCAN+rVV10": 0.32, "optB88-vdW": 0.26, "RPBE": 0.24, "range": "0.08 eV, 30% of their mean size (0.06 eV without RPBE)"}, "top_above_the_free_molecule_eV": {"rev-vdW-DF2": -2.19, "r²SCAN+rVV10": -2.29, "optB88-vdW": -2.2, "RPBE": -1.09, "range": "1.20 eV, 62% of their mean size (0.10 eV without RPBE)", "signs": "agree"}, "reaction_energy_eV": {"rev-vdW-DF2": 0.21, "r²SCAN+rVV10": 0.27, "optB88-vdW": 0.24, "RPBE": 0.14, "range": "0.13 eV, 60% of their mean size (0.06 eV without RPBE)", "signs": "agree"}, "rates": {"about": "By transition-state theory, at kT/h over the highest in free energy of the top and the two sides, with no tunnelling, diffusion or count of equivalent paths. Where two fragments meet, a constant is per site, and is to be multiplied by both coverages. The adsorbate's atoms vibrate harmonically on a rigid slab, with imaginary modes and those under 50 cm⁻¹ raised to that, which understates the entropy of what is loosely bound.", "°C": [200, 300, 400], "forward": {"rev-vdW-DF2_zero_point_change_to_the_top_eV": -0.02, "rev-vdW-DF2_prefactor_over_the_top_at_300_°C_per_s": "5.7e+12", "log10_rate_constant_per_s": {"rev-vdW-DF2": [10.1, 10.6, 10.9], "r²SCAN+rVV10": [9.5, 10.1, 10.5], "optB88-vdW": [10.1, 10.6, 10.9], "RPBE": [10.3, 10.8, 11.1], "range": [0.8, 0.7, 0.6], "range_without_RPBE": [0.6, 0.5, 0.4]}}, "backward": {"rev-vdW-DF2_zero_point_change_to_the_top_eV": 0.0, "rev-vdW-DF2_prefactor_over_the_top_at_300_°C_per_s": "1.4e+12", "log10_rate_constant_per_s": {"rev-vdW-DF2": [11.6, 11.7, 11.8], "r²SCAN+rVV10": [11.5, 11.6, 11.7], "optB88-vdW": [11.8, 11.9, 11.9], "RPBE": [11.0, 11.2, 11.3], "range": [0.8, 0.7, 0.6], "range_without_RPBE": [0.3, 0.3, 0.2]}}, "from_the_gas": {"about": "Of an ideal gas that is trapped at every collision, and then either leaves or takes this step, on 15 sites a nm².", "collisions_per_site_and_s_at_10_Pa": [6800.0, 6200.0, 5700.0], "log10_chance_per_collision": {"rev-vdW-DF2": [0.0, 0.0, 0.0], "r²SCAN+rVV10": [0.0, 0.0, 0.0], "optB88-vdW": [0.0, 0.0, 0.0], "RPBE": [0.0, 0.0, 0.0], "range": [0.0, 0.0, 0.0], "range_without_RPBE": [0.0, 0.0, 0.0]}}}, "in_rev-vdW-DF2": {"apart": {"Al(N(CH3)2)Cl2*": "Al to 4 Al and 1 Ti; N to 1 Al; Cl to 1 Al", "Al(N(CH3)2)Cl*": "Al to 4 Al and 1 Ti; N to 1 Al", "Cl*": "Cl to 2 Al"}, "along_the_path": {"before": {"eV_against_the_top_on_the_structures_mesh": -0.25, "parting_Al1–Cl12_Å": 2.37, "bonded": "Al to 4 Al and 1 Ti; N to 1 Al; Cl to 1 Al"}, "top": {"eV_against_the_top_on_the_structures_mesh": 0.0, "parting_Al1–Cl12_Å": 3.4, "bonded": "Al to 4 Al and 1 Ti; N to 1 Al; Cl to 1 Al"}, "after": {"eV_against_the_top_on_the_structures_mesh": -0.05, "parting_Al1–Cl12_Å": 3.7, "bonded": "Al to 4 Al and 1 Ti; N to 1 Al; Cl to 2 Al"}}, "at_the_top": {"bonds_to_the_slab_Å": {"Al1–Ti(s)": [2.63], "Al1–Al(s)": [2.73, 2.85, 2.9, 3.01], "N6–Al(s)": [2.02], "Cl12–Al(s)": [2.28]}, "own_bonds_Å": {"Al1–N6": 1.97, "C2–N6": 1.48, "N6–C7": 1.48, "Al1–Cl11": 2.17}, "bader_charge_e": -1.44, "bader_charges_e": {"Al1": 1.1, "C2": 0.29, "N6": -1.52, "C7": 0.29, "Cl11": -0.82, "Cl12": -0.83}, "work_function_eV": {"clean": 4.29, "with_it": 4.47}, "d_band_centre_of_the_bonded_atoms_when_clean_eV": 1.13, "largest_move_of_a_slab_atom_Å": 0.24, "wavenumbers_cm-1": "50i 59 61 67 87 126 133 166 192 198 232 240 271 283 345 438 476 503 882 1017 1075 1088 1137 1205 1386 1413 1416 1434 1436 1452 2898 2901 2960 2963 2978 3013", "structure_Å": "Al1 0.00 0.00 1.38; C2 1.09 -2.32 2.85; H3 0.37 -2.92 2.26; H4 0.61 -2.06 3.81; H5 1.98 -2.94 3.06; N6 1.47 -1.10 2.11; C7 2.43 -0.34 2.94; H8 2.75 0.58 2.42; H9 1.97 -0.06 3.90; H10 3.33 -0.94 3.13; Cl11 -0.84 1.08 3.06; Cl12 -2.38 -2.28 2.19; Ti(s) -0.15 0.06 -1.25; Al(s) 2.04 -1.38 0.19; Al(s) -2.26 -1.32 0.13; Al(s) 1.95 1.49 -0.06; Al(s) -2.23 1.48 0.01"}}, "notes": ["No barrier was sought between the gas and its adsorbed state."], "run_times": ["a search for a fragment's poses with the learned potential PET-MAD (96 atoms): 529 s on 16 vCPUs (AMD EPYC).", "a search for a step's saddles with the learned potential PET-MAD (96 atoms): 546 s on 16 vCPUs (AMD EPYC).", "rev-vdW-DF2 search for a saddle and its ends in our DFT code, with the learned potential PET-MAD choosing the steps, 2 runs (96 atoms): 588 to 1,230 s each on 16 vCPUs (Intel Xeon).", "rev-vdW-DF2 relaxation of a slab in our DFT code (84 atoms): 24 s on 16 vCPUs (AMD EPYC).", "rev-vdW-DF2 single point on a slab in our DFT code, with a search for lower electronic states, 3 runs (84 to 96 atoms): 22 to 296 s each on 16 vCPUs (AMD EPYC).", "r²SCAN+rVV10 single point on a slab in our DFT code, with a search for lower electronic states, 2 runs (84 to 96 atoms): 85 to 121 s each on 16 vCPUs (AMD EPYC).", "optB88-vdW single point on a slab in our DFT code, with a search for lower electronic states, 2 runs (84 to 96 atoms): 35 to 138 s each on 16 vCPUs (AMD EPYC, Intel Xeon).", "RPBE single point on a slab in our DFT code, with a search for lower electronic states, 2 runs (84 to 96 atoms): 26 to 65 s each on 16 vCPUs (AMD EPYC, Intel Xeon).", "searches for saddles and their ends with a learned potential, and not DFT (96 atoms): 24 s on one shared H100.", "rev-vdW-DF2 force constants of an adsorbate by finite differences in our DFT code, 2 runs (96 atoms): 684 to 1,280 s each on 16 vCPUs (Intel Xeon)."]}